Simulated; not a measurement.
{"formula": "Na3LiCe2S6", "space_group": "C2/m", "property": "effective masses", "method": {"name": "r²SCAN without spin–orbit coupling or phonons, as the bare bands' conductivity masses, averaged over each edge's carriers at 300 K", "program": "The DFT code and BoltzTraP2 26.3.1"}, "notes": ["A carrier's mass is the harmonic mean over directions.", "The distance to the next band is the least at one k-point, among the states within 0.1 eV of the edge.", "A density-of-states mass gives the effective density of states at 300 K, and can lie under the conductivity mass where a band isn't parabolic.", "Values are capped at 50 mₑ. A heavier mass is only rough, and the interpolation's noise can make it far too light.", "Coordinates of k are in the reciprocal axes of the conventional cell.", "The remaining notes are on the crystal's structure and ground state.", "r²SCAN leaves the 4f electron of trivalent Ce at the Fermi level, which can make an insulator a metal. A partly filled 4f shell has several states in r²SCAN, and a calculation can end in one that is up to 0.1 eV per atom above the lowest.", "The gap in r²SCAN is typically 20 to 30% too narrow, by our tests."], "caution": "Some of these results are doubtful; see the notes after them.", "structure": {"cell": {"a": 6.946, "b": 12.021, "c": 6.938, "beta": 109.46}, "sites": [["Na", "2a", 0, 0, 0], ["Na", "4g", 0, 0.3383, 0], ["Li", "2d", 0, 0.5, 0.5], ["Ce", "4h", 0, 0.1671, 0.5], ["S", "4i", 0.2331, 0, 0.7284], ["S", "8j", 0.2477, 0.3284, 0.7278]], "relaxed_in": "r²SCAN", "starting_structure": "a calculated one from the Alexandria database"}, "values": {"electron_mass_mₑ": "over 50", "electron_masses_by_direction_mₑ": {"along b": "over 50", "along a": "over 50", "normal to the ab plane": "over 50"}, "electron_density_of_states_mass_mₑ": 28, "effective_density_of_conduction_states_at_300_K_per_cm3": 3.7e+21, "conduction_bottom_at": "zone-boundary point k = (0, 0, 0.5)", "distance_to_the_next_conduction_band_eV": 0.0, "hole_mass_mₑ": 3.8, "hole_masses_by_direction_mₑ": {"along a": 3.3, "along b": 3.3, "normal to the ab plane": 5.8}, "hole_density_of_states_mass_mₑ": 10, "effective_density_of_valence_states_at_300_K_per_cm3": 8.4e+20, "valence_top_at": "near k = (0.59, 0.58, −0.35)", "distance_to_the_next_valence_band_eV": 0.0}, "ground_state": {"method": "r²SCAN", "program": "dft", "energy_above_hull_meV_per_atom": 8, "magnetic_order": "none"}, "notes_on_the_results": {"notes": ["Electrons, whose edge lies at the zone-boundary point k = (0, 0, 0.5): 59 mₑ along b, 59 along a and 860 normal to the ab plane, with a harmonic mean of 86. Their density-of-states mass, with all bands and valleys, is 27.8 mₑ. At the edge's own wavevector, the next band lies 0.08 eV higher. Among the states within 0.1 eV of the edge, that vertical distance falls to zero.", "HSE06 puts the valence top at zone-boundary point k = (0, 1, 0), so the holes' masses may differ from these.", "The conduction band may be cerium's 4f, which r²SCAN misplaces.", "The interpolation failed our checks on a uniform k-mesh of 192 points, so these masses are from one of 576, with any finer points near the band edges.", "The remaining notes are on the crystal's structure and ground state.", "Its Ce comes out tetravalent, with no moment, which is doubtful in a compound without N, O, F or Cl: in our tests Ce was trivalent in all 30 such compounds that had a gap and a measured structure, though most of their formulas ask for that. So the real crystal, if it exists, may have moments on Ce, and then a narrower gap or none, whatever the method's usual error."], "on_the_method": {"known_error": "We have no test on bands as narrow as its electrons' and holes', whose masses depend strongly on the functional, and whose real carriers often hop as small polarons."}}, "run_times": {"this_property": ["r²SCAN single point with band energies, 11 runs (12 atoms, 36 k-points): from 5 s (bands at 64 k-points) to 81 s (bands at 770 k-points) on 16 vCPUs, summing to 4.2 min.", "r²SCAN single point with band energies, 3 runs (12 atoms, 36 k-points): from 12 s (bands at 1 k-point) to 21 s (bands at 33 k-points) on 4 vCPUs (Intel Xeon), summing to 46 s.", "BoltzTraP2, band interpolation and Boltzmann transport (12 atoms, 18 bands, 606 irreducible k-points): 57 s on 4 vCPUs (AMD EPYC).", "BoltzTraP2, band interpolation and Boltzmann transport (12 atoms, 18 bands, 2,271 irreducible k-points): 2.9 min on 32 vCPUs (AMD EPYC).", "Together these used 2.7 vCPU-hours."]}}